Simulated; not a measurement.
{"formula": "Ca3Ir2Cu2Si4", "space_group": "Immm", "property": "relaxed structure and formation energy", "method": {"name": "r²SCAN", "program": "our DFT code", "known_error": "On alloys and other crystals with few anions or none in our tests, it missed measured formation enthalpies by 0.05 eV per atom and volumes by 1.5% on average. Its competing phases and elements may have used one too. Put on one zero, their energies agreed within 0.13 meV per atom in nine of ten, but about one magnetic run in fifty ended in another state."}, "notes": ["A learned potential took the relaxation's first steps, and DFT finished it. No distortion of lower symmetry was looked for, except any that an order of spins or orbitals brings, so the crystal may be unstable against one.", "The values with spin–orbit coupling rest on a further run, with no atom moved. All the others leave it out. In our tests on six compounds, our DFT code and VASP differed by 0.01 eV per atom on average in the coupling's effect on the formation energy.", "The hull is built from a list of measured and predicted phases of these elements, in the same method. Most of those were relaxed by a learned potential and then loosely by DFT, which in a few left the potential's cell as it was.", "In our tests the cohesive energies of 22 transition metals missed by 0.4 eV per atom on average, and a compound carries its elements' errors in proportion.", "The states at the Fermi level are averaged over about 0.1 eV.", "A label such as Ca1 counts that element's sites, in the structure's order.", "The formation energy is relative to fcc Ca, fcc Ir, fcc Cu and diamond Si.", "Our list of phases has no other structure of this formula, so none was compared."], "structure": {"cell": {"a": 4.096, "b": 4.124, "c": 23.751}, "sites": [["Ca", "2a", 0, 0, 0], ["Ca", "4j", 0.5, 0, 0.1457], ["Ir", "4i", 0, 0, 0.2493], ["Cu", "4j", 0.5, 0, 0.4024], ["Si", "4i", 0, 0, 0.4506], ["Si", "4j", 0.5, 0, 0.3025]], "relaxed_in": "r²SCAN", "before_relaxation": {"source": "a guess, made by putting other elements into another crystal's structure, and relaxing or resizing it with learned potentials", "space_group": "Immm", "cell": {"a": 4.081, "b": 4.12, "c": 23.844}, "sites": [["Ca", "2a", 0, 0, 0], ["Ca", "4j", 0.5, 0, 0.1463], ["Ir", "4i", 0, 0, 0.2494], ["Cu", "4j", 0.5, 0, 0.4023], ["Si", "4i", 0, 0, 0.4504], ["Si", "4j", 0.5, 0, 0.3027]]}}, "values": {"formation_energy_eV_per_atom": -0.723, "energy_above_hull_meV_per_atom": 0, "cohesive_energy_eV_per_atom": 4.99, "band_gap_eV": 0.0, "states_at_fermi_level_per_eV_per_atom": 0.3, "unenhanced_sommerfeld_coefficient_mJ_per_K2_per_mol_of_atoms": 0.71, "density_g_per_cm3": 6.16, "volume_Å3_per_atom": 18.24, "magnetic_order": "none", "formation_energy_with_spin_orbit_eV_per_atom": -0.712, "band_gap_with_spin_orbit_eV": 0.0, "states_at_fermi_level_with_spin_orbit_per_eV_per_atom": 0.3, "dimensions_of_bonding": 3, "is_polar": false, "nearest_neighbours_Å": {"Cu–Si": 2.35, "Ir–Si": 2.4, "Ca–Si": 3.08, "Ca–Cu": 3.1}, "neighbours": {"Ca1": "4 Cu at 3.10 Å and 8 Si at 3.13 Å", "Ca2": "6 Si (2 at 3.08 and 4 at 3.16 Å), 4 Cu at 3.12 Å and 4 Ir (2 at 3.20 and 2 at 3.24 Å) [1 more Si at 3.72 Å]", "Ir": "4 Si (2 at 2.40 and 2 at 2.41 Å), 4 Ir at 2.91 Å and 4 Ca (2 at 3.20 and 2 at 3.24 Å)", "Cu": "3 Si (2 at 2.35 and 1 at 2.37 Å) and 6 Ca (2 at 3.10 and 4 at 3.12 Å)", "Si1": "2 Cu at 2.35 Å, 1 Si at 2.35 Å and 6 Ca (2 at 3.08 and 4 at 3.13 Å)", "Si2": "1 Cu at 2.37 Å, 4 Ir (2 at 2.40 and 2 at 2.41 Å) and 4 Ca at 3.16 Å [1 more Ca at 3.72 Å]"}, "lowest_mixture_of_other_formulas": [{"formula": "Ca3Ir4Si4", "space_group": "I-43m", "share_of_atoms": 0.4, "formation_energy_eV_per_atom": -0.969, "structure_is_from": "the Materials Project"}, {"formula": "CaCu2Si", "space_group": "P6_3/mmc", "share_of_atoms": 0.291, "formation_energy_eV_per_atom": -0.344, "structure_is_from": "Alexandria"}, {"formula": "Ca2CuSi3", "space_group": "Fmmm", "share_of_atoms": 0.218, "formation_energy_eV_per_atom": -0.568, "structure_is_by_analogy": true}, {"formula": "CaIr2Si2", "space_group": "I4/mmm", "share_of_atoms": 0.091, "formation_energy_eV_per_atom": -1.022, "structure_is_by_analogy": true}], "energy_above_that_mixture_meV_per_atom": -19}, "notes_on_the_results": {"notes": ["The relaxed crystal is itself among the listed phases, one built by analogy with a form of La₃Ir₂Cu₂Si₄.", "No lower state came from starting with parallel spins."]}, "run_times": {"relaxation_and_ground_state": ["The learned potential PET-MAD, first guess at the structure, which DFT may not use (11 atoms): 14 s on 4 vCPUs (AMD EPYC).", "Our DFT code, r²SCAN single point, 5 runs (11 atoms): from 11 s (144 k-points, light settings) to 29 s (480 k-points) on 4 vCPUs (AMD EPYC), summing to 1.7 min.", "Our DFT code, r²SCAN relaxation (11 atoms, 200 k-points, 5 steps): 15 s on 16 vCPUs (AMD EPYC).", "Our DFT code, r²SCAN single point with band energies (11 atoms, 240 k-points, bands at 186 k-points): 16 s on 16 vCPUs (AMD EPYC).", "Our DFT code, r²SCAN single point with density of states (11 atoms, 147 k-points, 1,176-point k-mesh for the density of states): 13 s on 16 vCPUs (AMD EPYC).", "Our DFT code, r²SCAN+SOC single point with density of states (11 atoms, 147 k-points, 1,176-point k-mesh for the density of states): 38 s on 16 vCPUs (AMD EPYC).", "Together these used 30 vCPU-minutes."]}}